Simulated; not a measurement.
{"material": "amorphous Hf₇₀Ta₁₆Si₁₄ oxide", "nominal_atomic_percent": {"Hf": 22.73, "O": 67.53, "Si": 4.55, "Ta": 5.19}, "how_its_cells_were_made": "The learned potential PET-MAD-S 1.6 cooled 6 melts of about 100 atoms (starting temperature 4300 to 4400 K) at 94 to 97 K/ps, with its pressure corrected to DFT's, to 45% of their starting temperature, and then to 300 K in a few ps. VASP, in r²SCAN+rVV10 without spin, then relaxed each glass's atoms and volume at 0 K. Springs kept the hot anions from pairing. So fast a quench leaves more disorder than a real glass has, and the composition may really crystallise or unmix.", "cells": 6, "density": {"method": "The volume that VASP's r²SCAN+rVV10 gave after the learned potential's quench.", "known_error": "It was 4% from the measured density (root mean square) in 45 oxide glasses and dense films.", "g_per_cm3": 8.24}, "thermal_conductivity": {"method": "Calculated by the harmonic theory of Allen and Feldman, in r²SCAN+rVV10 without spin, by our plane-wave PAW DFT code. That relaxed each cell's atoms again at its volume, to 0.003 eV/Å, and found its force constants by perturbation theory, at 500 eV and Γ. They were interpolated to 4×4×4 wavevectors, with the long-ranged forces of the Born charges. A mode's diffusivity sums its couplings to the others by the heat flux, and we gave that sum's delta function a Gaussian's standard deviation of 1.1 to 1.2 meV, which is four spacings of the lower half of the modes. The modes have Bose–Einstein statistics, and the structure is frozen at every temperature. Anharmonicity, the long free paths of sound waves, any electrons' heat and a film's interfaces are left out.", "known_error": "It usually reads low, and it failed its check on films. For about 55 bulk oxide glasses at room temperature, it gave a median 0.8 of the measured value, and 0.65 to 1.1 for eight in ten. About a quarter of those were measured as diffusivities, which we multiplied by our own heat capacities. For 19 oxide and nitride films the median was 0.8 too, but that range was 0.5 to 1.6, and it predicted the changes between one laboratory's films no better than assuming none. In–Zn and In–Ga–Zn oxides read 0.45 to 0.75, and no oxide of Hf or Zr could be checked. Other temperatures are nearly unchecked, and the cold values can be much lower still, as Si₃N₄'s was at 100 K.", "numerical_tests": "In tests on three to fourteen oxide cells each, other k-points, a higher cutoff or HSE06 moved the value at 300 K by under 2%. Twice the atoms moved Al₂O₃'s by 2%, and SiO₂'s by −1 ± 8%. VASP's force constants, with our own sum, agreed within 3% in two cells.", "at_300_k_w_per_m_k": 0.754, "its_standard_error_over_the_cells": 0.02, "by_cell_at_300_k_w_per_m_k": {"1": 0.788, "2": 0.685, "3": 0.749, "4": 0.726, "5": 0.842, "6": 0.733}, "thermal_diffusivity_at_300_k_mm2_per_s": 0.312, "by_temperature_w_per_m_k": {"100 K": 0.365, "150 K": 0.506, "200 K": 0.614, "250 K": 0.695, "300 K": 0.754, "400 K": 0.829, "500 K": 0.872, "600 K": 0.898}}, "minimum_thermal_conductivity": {"method": "Cahill and Pohl's formula, for comparison, with the speeds of sound from Voigt's averages of VASP's r²SCAN+rVV10 elastic constants. For those a learned potential proposed how the ions follow a strain.", "known_error": "For about 75 oxides and nitrides, the value at 300 K was a median 1.0 times the measured one, and 0.7 to 1.6 for eight in ten. Such cells' Young's moduli average about a fifth under the measured ones, so the speeds are probably a tenth low.", "longitudinal_and_transverse_speeds_km_per_s": [4.74, 2.56], "at_300_k_w_per_m_k": 0.92, "at_high_temperature_w_per_m_k": 1.0}, "thermodynamics": {"method": "Our harmonic sums over the same r²SCAN+rVV10 modes of our DFT code, at constant volume.", "known_error": "They weren't checked against measurements. They leave out anharmonicity, expansion, the glass transition and the configurational entropy.", "heat_capacity_j_per_g_k": {"100 K": 0.121, "150 K": 0.181, "200 K": 0.228, "250 K": 0.265, "300 K": 0.293, "400 K": 0.329, "500 K": 0.351, "600 K": 0.365}, "vibrational_entropy_at_300_k_j_per_k_and_mole_of_atoms": 19.1, "zero_point_energy_mev_per_atom": 73.8}, "vibrations": {"method": "Our sums over the same harmonic r²SCAN+rVV10 modes and Allen–Feldman diffusivities of our DFT code, with the cells pooled. A participation ratio is 1 where all atoms share a mode's energy equally.", "known_error": "They weren't checked against measurements. In four cells of various glasses, VASP's wavenumbers agreed within about 5 cm⁻¹ (root mean square). So small a cell describes the lowest band poorly, and overstates a localised mode's participation ratio.", "columns": ["per cent of the modes", "their mean diffusivity in mm²/s", "per cent of the conductivity at 300 K", "their mean participation ratio at Γ", "per cent of the infrared intensity at Γ, by the Born charges of every cell"], "by_wavenumber_per_cm": {"0 to 100": [9.3, 0.514, 20.7, 0.22, 0.6], "100 to 200": [18.2, 0.332, 25.5, 0.29, 3.7], "200 to 300": [14.3, 0.248, 13.9, 0.35, 12.6], "300 to 400": [13.5, 0.295, 13.8, 0.35, 23.5], "400 to 500": [12.8, 0.279, 10.8, 0.32, 17.9], "500 to 600": [11.4, 0.265, 7.7, 0.29, 14.5], "600 to 700": [7.4, 0.301, 4.6, 0.25, 7.4], "700 to 800": [5.2, 0.229, 2.0, 0.18, 5.7], "800 to 900": [3.5, 0.127, 0.6, 0.1, 4.7], "900 to 1000": [2.9, 0.085, 0.2, 0.06, 5.0], "1000 to 1100": [1.6, 0.12, 0.1, 0.05, 4.2], "1100 to 1200": [0.1, 0.062, 0.0, 0.02, 0.3]}}, "dielectric_response": {"method": "Perturbation theory in r²SCAN+rVV10 by our DFT code, on a shifted 2×2×2 mesh, with the ions' part from the harmonic modes at Γ. One soft mode can dominate that part in a cell, so these are medians over every cell.", "known_error": "These weren't themselves checked against measurements. In 356 oxide cells both constants were a median 2% above those of a method in VASP, whose static constant erred by about 25% against measured oxides. That one was 1.6 to 1.8 times too high for five of nine films with much La or Zr, and only 0.4 to 0.6 of the four highest measured constants, those of Nb₂O₅, SrTa₂O₆, LaLuO₃ and a bismuth borate.", "electronic_dielectric_constant": 4.12, "static_dielectric_constant": 16.9, "mean_born_charges_e": {"Hf": 4.99, "O": -2.36, "Si": 3.62, "Ta": 5.62}}, "run_times": ["r²SCAN+rVV10 relaxation, perturbation theory with a field and Allen–Feldman sums in our DFT code, 6 runs (98 to 102 atoms): 715 to 1,101 s each on 16 vCPUs (AMD EPYC)."]}